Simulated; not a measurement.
{"formula": "CuFeBr2Cl2", "space_group": "P1", "property": "refractive index and optical absorption", "method": {"name": "r²SCAN+U+rVV10 by independent particles, moved to HSE06's gap, without excitons, local fields, phonons or spin–orbit coupling", "program": "dft", "known_error": "We have no test on magnets, and in our tests on 54 other crystals with direct gaps over 1.2 eV, it missed the refractive index measured below the gap by 3% on average."}, "notes": ["In a magnet one shift for all transitions is crude, and those within an ion's own shell, which colour many such crystals, are missing.", "The onsets share the error of HSE06's gap. In our tests on 44 magnetic insulators of 3d metals, HSE06 missed the measured gap, mostly an edge of absorption, by 0.7 eV on average, and was usually too wide.", "The remaining notes are on the crystal's structure and ground state.", "r²SCAN binds monovalent Cu in halides too weakly against divalent Cu and the metal, by 0.3 to 0.5 eV for each Cu atom in our tests against measurement. So it makes the real CuCl, CuBr and CuI unstable, and halides with less Cu too stable.", "In our tests on five chlorides and bromides, the gap in r²SCAN with a U was up to 1.5 eV too narrow.", "r²SCAN+U+rVV10 can choose the wrong magnetic order, or give one to a crystal that really has none."], "values": {"refractive_index_at_long_wavelengths": 2.2, "electronic_permittivity": 4.84, "refractive_index_at_589_nm": 3.15, "refractive_index_at_589_nm_by_polarisation": {"at 21° from b": 2.88, "at 18° from a": 2.9, "at 46° from c": 3.61}, "birefringence_at_long_wavelengths": 0.175, "birefringence_at_589_nm": 0.73, "abbe_number": null, "onset_of_direct_absorption_at_1_per_μm_eV": 2.15, "onset_above_band_gap_eV": 0.05, "onset_of_direct_absorption_at_10_per_μm_eV": 2.2, "direct_absorption_at_589_nm_per_μm": 0, "efficiency_of_an_ideal_solar_cell_0.5_μm_thick_by_direct_absorption_percent": 18.2}, "structure": {"cell": {"a": 5.421, "b": 5.423, "c": 6.444, "alpha": 114.19, "beta": 114.29, "gamma": 90.13}, "sites": [["Cu", "1a", 0, 0, 0], ["Fe", "1a", 0.2383, 0.7645, 0.4999], ["Br", "1a", 0.3803, 0.3944, 0.2492], ["Br", "1a", 0.6171, 0.1455, 0.7493], ["Cl", "1a", 0.1272, 0.6439, 0.7477], ["Cl", "1a", 0.8809, 0.8807, 0.2518]], "relaxed_in": "r²SCAN+U+rVV10 (U = 2.5 eV on Fe)", "starting_structure": "a calculated one from the Open Quantum Materials Database"}, "ground_state": {"method": "r²SCAN+U+rVV10", "program": "dft", "energy_above_hull_meV_per_atom": 92, "magnetic_order": "antiferromagnetic"}, "notes_on_the_results": {"notes": ["Every transition is moved up by 1.00 eV, which makes the least direct gap 2.15 eV, as in HSE06. The band gap in HSE06 is 2.09 eV, and without phonons nothing is absorbed between the two.", "The transition across r²SCAN+U+rVV10's least direct gap is weak: its Kane energy 2|p|²/m is 0.07 eV, as a mean over polarisations. No transition at that point up to 3.0 eV higher has a mean Kane energy of 1 eV. But absorption is strong just above that gap, so the transition across the least direct gap doesn't describe the edge.", "The polarisations' onsets lie close together: their spread, from where one reaches 1 per μm to where all do, is 0.03 eV.", "Up to 9 eV, the mean ε₂, smoothed by 0.1 eV, has peaks of 9.0 at 2.5 eV, 1.7 at 4.3 eV, 1.8 at 6.7 eV and 2.1 at 7.6 eV.", "The mean index doesn't rise from 656 nm to 486, where it is 2.66 and 2.35, so it has no Abbe number.", "Sunlight (AM1.5G) offers 12.7 mA/cm² above the band gap of 2.09 eV, of which a film 500 nm thick on a mirror, with no reflection at its front, absorbs 11.0 by direct transitions. With only the radiative loss of a perfect absorber with that gap, a film's efficiency would be 18.2%."]}, "run_times": {"this_property": ["HSE06 single point with band energies (12 atoms, 24 k-points, bands at 4 k-points, spin-polarised): 72 s on 16 vCPUs (Intel Xeon).", "r²SCAN+U+rVV10 single point with independent-particle optics (12 atoms, 147 k-points, 130 bands, k·p interpolation between the k-points, spin-polarised): 3.3 min on 16 vCPUs (Intel Xeon).", "r²SCAN+U+rVV10 single point with independent-particle optics (12 atoms, 147 k-points, 1 k-point for the optics, 29 empty bands, spin-polarised): 1.8 min on 16 vCPUs (Intel Xeon).", "Together these used 1.7 vCPU-hours."]}}